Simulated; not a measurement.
{"formula": "LiGdSn", "space_group": "P6_3mc", "property": "electric field gradients and quadrupole couplings", "method": {"name": "r²SCAN", "program": "dft", "known_error": "In our tests on 74 crystals, none a known magnet or with a U, 83 quadrupole couplings lay typically 10% from the measured ones, but small ones can be far off, and in four salts with nearly degenerate d orbitals Fe's Mössbauer splittings were mostly 1.6 to 3 times too large."}, "notes": ["The gradients are for atoms at rest. Vzz is the tensor's principal value of largest size. A coupling is the size of eQVzz/h, for the isotope's tabulated quadrupole moment Q (Stone, IAEA, INDC(NDS)-0833, 2021). A site's number counts its element's sites in the structure's order.", "Spin–orbit coupling is left out, which can move the gradients at and beside Gd and Sn. In our tests it moved some heavy elements' by next to nothing, and Bi's in Bi₂Se₃ by over half.", "The gradient at Gd1 and Gd2 is less sure than the known error says: in our tests on three metals, Gd's was 0.4 to 1.6 times the measured one.", "The gradients are those of the magnetic state, whose order, uneven filling of the orbitals or slight distortion can give a site a gradient or an asymmetry that the structure's symmetry forbids. Where it makes a site's atoms differ, the largest is given. An NQR line leaves out the hyperfine field of that order, which would split it.", "The remaining notes are on the crystal's structure and ground state.", "A non-collinear magnetic order, of which none was calculated, may be lower.", "r²SCAN can choose the wrong magnetic order in a metal."], "caution": "The crystal's structure or ground state is in some doubt; see the notes after the results.", "values": {"sites": {"Li1": {"Vzz_1e21_V_per_m2": 0.07, "asymmetry": 0.01, "Vzz_axis": "along c (towards a neighbouring Sn)", "isotope": "7Li", "quadrupole_coupling_size_MHz": 0.072, "highest_NQR_line_MHz": 0.036}, "Li2": {"Vzz_1e21_V_per_m2": 0.11, "asymmetry": 0.01, "Vzz_axis": "along c", "isotope": "7Li", "quadrupole_coupling_size_MHz": 0.111, "highest_NQR_line_MHz": 0.056}, "Gd1": {"Vzz_1e21_V_per_m2": -8.17, "asymmetry": 0.01, "isotope": "155Gd", "quadrupole_coupling_size_MHz": 251, "highest_NQR_line_MHz": 125}, "Gd2": {"Vzz_1e21_V_per_m2": -8.18, "asymmetry": 0.03, "isotope": "155Gd", "quadrupole_coupling_size_MHz": 251, "highest_NQR_line_MHz": 126}, "Sn1": {"Vzz_1e21_V_per_m2": 4.71, "asymmetry": 0.06}, "Sn2": {"Vzz_1e21_V_per_m2": 6.93, "asymmetry": 0.12}}}, "structure": {"cell": {"a": 9.415, "c": 7.438}, "sites": [["Li", "2b", "1/3", "2/3", 0], ["Li", "6c", 0.1668, 0.8332, 0.3875], ["Gd", "2a", 0, 0, 0.176], ["Gd", "6c", 0.489, 0.511, 0.6807], ["Sn", "2b", "1/3", "2/3", 0.4127], ["Sn", "6c", 0.1668, 0.8332, 0.9439]], "relaxed_in": "r²SCAN", "starting_structure": "a calculated one from the Materials Project"}, "ground_state": {"method": "r²SCAN", "program": "dft", "energy_above_hull_meV_per_atom": 0, "magnetic_order": "ferrimagnetic", "kind_of_order_is_decided_in_this_method": false}, "notes_on_the_results": {"notes": ["At Gd1, Gd2, Sn1 and Sn2, a coarser mesh of k-points may change the gradient by up to a quarter, or by 0.04 × 10²¹ V/m² where it is small.", "The remaining notes are on the crystal's structure and ground state.", "Learned potentials relaxed some other structures of this formula and put them higher, and DFT didn't calculate them, so one may still be lower.", "The magnetic order is undecided, since the lowest states are too close to rank with confidence. Its opposed Gd moments are equal, as in an antiferromagnet, and it counts as ferrimagnetic only because no symmetry relates their sites."]}, "run_times": {"this_property": ["r²SCAN single point with electric field gradients, 2 runs (24 atoms, spin-polarised): 3.1 min (189 k-points) and 5.4 min (441 k-points) on 16 vCPUs (AMD EPYC)."]}}